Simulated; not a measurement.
{"formula": "YIr2Ga5", "space_group": "Immm", "property": "Mössbauer parameters", "of": {"nucleus": "193Ir"}, "method": {"name": "r²SCAN", "program": "dft", "known_error": "These runs use's own PAW data, which differ from the ground state's."}, "notes": ["Spin–orbit coupling is left out, which can move the gradients at and beside Ir. In our tests it moved some heavy elements' by next to nothing, and Bi's in Bi₂Se₃ by over half."], "values": {"sites": {"Ir": {"isomer_shift_mm_per_s": 0.56, "quadrupole_splitting_mm_per_s": 2.27, "Vzz_1e21_V_per_m2": 13.8, "asymmetry": 0.63, "Vzz_axis": "along a"}}}, "structure": {"cell": {"a": 3.849, "b": 7.439, "c": 9.811}, "sites": [["Y", "2a", 0, 0, 0], ["Ir", "4j", 0.5, 0, 0.2539], ["Ga", "2d", 0.5, 0, 0.5], ["Ga", "8l", 0, 0.1968, 0.3518]], "relaxed_in": "r²SCAN", "starting_structure": "a guess, made by putting other elements into a known structure and scaling its cell"}, "ground_state": {"method": "r²SCAN", "program": "dft", "energy_above_hull_meV_per_atom": 130, "magnetic_order": "none"}, "notes_on_the_results": {"notes": ["The parameters are for atoms at rest. Velocities are for the γ ray of 73 keV. The splitting has the sign of eQVzz, for the ground level's tabulated quadrupole moment Q of +751 mb (Stone, IAEA, INDC(NDS)-0833, 2021).", "By Löwdin's projections in the DFT code, Ir's d orbitals hold 8.17 electrons, and dxy + dx²−y² − (dxz + dyz)/2 − dz² is −0.07, with z along the axis of Vzz. These counts move charge from anions to cations, so they compare only between sites with like neighbours, and to about 0.03 electron. A positive imbalance makes Vzz more positive, but uneven p orbitals, which aren't counted, often outweigh it.", "The isomer shift is against Ir metal, from the density at the nucleus by a straight line that is fitted to the measured shifts of 7 sites. So few sites make the known error itself unsure, and five of them are complex ions, which we calculated in salts of our own choice."]}, "run_times": {"this_property": ["r²SCAN single point with electric field gradients (8 atoms, 3,024 k-points): 2.0 min on 4 vCPUs (Intel Xeon).", "r²SCAN single point with electric field gradients on a coarser k-mesh as a check (8 atoms, 1,600 k-points): 57 s on 4 vCPUs (Intel Xeon).", "r²SCAN single point (8 atoms, 640 k-points): 25 s on 4 vCPUs (AMD EPYC).", "Together these used 13 vCPU-minutes."]}}